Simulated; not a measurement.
{"step": "Al(CH3O)Cl* → AlCl* + CH3O*", "face": "D0₂₃-ZrAl₃(110)", "about": "Part of a network of reactions for the thermal atomic layer deposition of ZrAl3 on itself. The slab was cut from the crystal at rev-vdW-DF2's lattice (a = 4.007, c = 17.296 Å), and is 8.6 Å thick, with its lowest 57% of atoms held and Al outermost. In rev-vdW-DF2 it had the lowest surface energy of 26 endings of 5 low-index faces that aren't polar, each in its smallest cell, at chemical potentials midway between those of the film's equilibria with its two neighbouring solids. In rev-vdW-DF2's tests of this slab with Cl, CO and an adatom, a finer k-mesh than the energies' moved an energy of adsorption by up to 0.03 eV (1.9%), a wider cell (where the site was the same) by 0.01 eV (0.7%), and more held layers by 0.05 eV (3.6%), where the percentages are of those energies' mean size. The film is taken to be this form of the crystal, though it may grow in another, or be amorphous.", "method": "Plane-wave PAW DFT in our DFT code. rev-vdW-DF2 made the structures and vibrations, from starts that learned potentials proposed, and r²SCAN+rVV10, optB88-vdW and RPBE are single points on those structures. optB88-vdW is close kin to rev-vdW-DF2, so their agreement shows little, and RPBE has no dispersion, so it binds large fragments too weakly. A star marks what is adsorbed. Each fragment is alone in its cell on a clean face, where a film that grows is crowded and rough. Energies are electronic, with no zero-point energy unless they say so. The slab is Al66Zr18, with its lowest 48 atoms held, in a cell of 1.47 nm² by 25 Å, with a dipole correction. Its k-mesh is 2×2 shifted for structures and 3×3 shifted for energies, which are extrapolated from a Gaussian smearing of 0.2 eV. Each energy had a search for lower electronic states. rev-vdW-DF2's also tested for a magnet, and the other methods have spin only where it found one. Wavenumbers are with the slab held still, so by the reduced mass the stretch of a bond to one of its atoms is too low, by up to about half where that atom is much the lighter. Reactants and products are each at their lowest found, and apart, from runs that aren't among those timed here. Atoms count as bonded within 1.22 times the sum of their covalent radii plus 0.1 Å, and hollows of different stacking aren't told apart.", "search": "The learned potential PET-MAD began 18 scans and 40 guesses with the bonds half made, and refined the lowest, which it also tried at 24 other places. Another learned potential climbed from 32 copies of the lowest tops. DFT tried 3 of the lowest paths, and a lower one may exist. Moves between sites and conformers are taken to be faster than the step. One calculator jumped between all these structures, which is the likely cause of any warning on its trajectory's energy.", "known_errors": ["Against 15 barriers of small molecules on Ru, Rh, Ir and NiAl, derived from measurements (three are those of functionals that match molecular beams, one of them RPBE), the mean absolute error was 0.41 eV (46% of the mean size) in rev-vdW-DF2, 0.50 (55%) in r²SCAN+rVV10, 0.35 (39%) in optB88-vdW and 0.16 (18%) in RPBE. On average rev-vdW-DF2 put the 7 from the gas 0.56 eV (77%) too low, the 5 splittings on the surface 0.29 eV (31%) too low and the 3 recombinations 0.28 eV (22%) too high. In rev-vdW-DF2, 29 differences between them of over 0.2 eV (0.87 on average) were 58% off, and 86% had the right sign. So rev-vdW-DF2 missed our pass mark (0.2 eV and 25%, with differences under 50% off and 85% right in sign). RPBE met it. Trends between faces are barely tested. No measured case had a halogen, a precursor or a large ligand, or was on Mo or a silicide.", "In all 26 whole reactions that were checked against tabulated enthalpies (of metal halides, carbonyls and RuO₄), all four methods put the way from the gaseous precursor to the film too far uphill, by a mean 1.6 to 1.9 eV a molecule (47% to 57% of the mean size). Their spread doesn't show this error, and how it's shared among the steps is unknown.", "A random 162 steps were searched again on PET-MAD alone, about three times as hard and from another seed. In rev-vdW-DF2 its top was over 0.1 eV lower (about 14% of a typical barrier) in 24, and that much higher in 11. Only 10 of the lower ones were converged saddles that lead to the products, and those were at most 0.5 eV lower.", "As a test of the program alone, VASP made r²SCAN+rVV10 single points on the same structures for 1099 steps of smaller fragments without spin. Its barriers differed from our DFT code's by a mean 0.004 eV (0.6% of their mean size), and by at most 0.03."], "outcome": "The top is a saddle that was converged on DFT's forces, with a negative curvature along its mode. DFT relaxations from its two sides gave the structures before and after it. Those could stop at 0.05 eV/Å, so either may be a shelf and no true minimum.", "top_above_the_reactants_eV": {"rev-vdW-DF2": 0.66, "r²SCAN+rVV10": 0.69, "optB88-vdW": 0.69, "RPBE": 0.74, "range": "0.08 eV, 12% of their mean size (0.03 eV without RPBE)"}, "reaction_energy_eV": {"rev-vdW-DF2": 0.35, "r²SCAN+rVV10": 0.29, "optB88-vdW": 0.39, "RPBE": 0.3, "range": "0.10 eV, 30% of their mean size (0.10 eV without RPBE)", "signs": "agree"}, "rates": {"about": "By transition-state theory, at kT/h over the highest in free energy of the top and the two sides, with no tunnelling, diffusion or count of equivalent paths. Where two fragments meet, a constant is per site, and is to be multiplied by both coverages. The adsorbate's atoms vibrate harmonically on a rigid slab, with imaginary modes and those under 50 cm⁻¹ raised to that, which understates the entropy of what is loosely bound.", "°C": [200, 300, 400], "forward": {"rev-vdW-DF2_zero_point_change_to_the_top_eV": -0.02, "rev-vdW-DF2_prefactor_over_the_top_at_300_°C_per_s": "1.0e+12", "log10_rate_constant_per_s": {"rev-vdW-DF2": [5.1, 6.3, 7.2], "r²SCAN+rVV10": [4.8, 6.1, 6.9], "optB88-vdW": [4.8, 6.1, 7.0], "RPBE": [4.2, 5.6, 6.6], "range": [0.9, 0.7, 0.6], "range_without_RPBE": [0.3, 0.2, 0.3]}}, "backward": {"rev-vdW-DF2_zero_point_change_to_the_top_eV": 0.0, "rev-vdW-DF2_prefactor_over_the_top_at_300_°C_per_s": "9.1e+11", "log10_rate_constant_per_s": {"rev-vdW-DF2": [8.6, 9.2, 9.6], "r²SCAN+rVV10": [7.7, 8.4, 8.9], "optB88-vdW": [8.8, 9.3, 9.7], "RPBE": [7.3, 8.1, 8.7], "range": [1.5, 1.2, 1.0], "range_without_RPBE": [1.1, 0.9, 0.8]}}}, "in_rev-vdW-DF2": {"apart": {"Al(CH3O)Cl*": "Al to 4 Al and 1 Zr; O to 1 Al", "AlCl*": "Al to 5 Al", "CH3O*": "O to 2 Al"}, "along_the_path": {"before": {"eV_against_the_top_on_the_structures_mesh": -0.56, "parting_Al1–O6_Å": 1.84, "bonded": "Al to 4 Al and 1 Zr; O to 1 Al"}, "top": {"eV_against_the_top_on_the_structures_mesh": 0.0, "parting_Al1–O6_Å": 2.05, "bonded": "Al to 3 Al and 1 Zr; O to 2 Al"}, "after": {"eV_against_the_top_on_the_structures_mesh": -0.34, "parting_Al1–O6_Å": 3.7, "bonded": "Al to 4 Al and 1 Zr; O to 2 Al"}}, "at_the_top": {"bonds_to_the_slab_Å": {"Al1–Al(s)": [2.61, 2.7, 2.91], "Al1–Zr(s)": [2.85], "O6–Al(s)": [1.95, 2.31]}, "own_bonds_Å": {"C2–H3": 1.1, "C2–H4": 1.1, "C2–H5": 1.1, "Al1–O6": 2.05, "C2–O6": 1.47, "Al1–Cl7": 2.14}, "bader_charge_e": -0.93, "bader_charges_e": {"Al1": 0.86, "C2": 0.41, "H3": 0.04, "H4": 0.03, "H5": 0.04, "O6": -1.49, "Cl7": -0.82}, "work_function_eV": {"clean": 4.21, "with_it": 4.15}, "d_band_centre_of_the_bonded_atoms_when_clean_eV": 1.24, "largest_move_of_a_slab_atom_Å": 0.27, "wavenumbers_cm-1": "58i 36 82 116 127 137 164 194 238 284 370 495 908 1132 1134 1409 1429 1438 2944 3025 3048", "structure_Å": "Al1 0.00 0.00 1.11; C2 2.56 -0.85 2.64; H3 1.89 -1.57 3.13; H4 3.53 -1.32 2.45; H5 2.68 0.03 3.28; O6 1.99 -0.43 1.37; Cl7 -0.49 0.43 3.15; Zr(s) -0.90 -1.00 -1.41; Al(s) 1.06 1.06 -1.39; Al(s) 1.59 -1.71 -0.05; Al(s) -1.62 1.65 -0.29; Al(s) 3.49 0.60 -0.05"}}, "run_times": ["a search for a fragment's poses with the learned potential PET-MAD (91 atoms): 673 s on 16 vCPUs (Intel Xeon).", "a search for a step's saddles with the learned potential PET-MAD (91 atoms): 498 s on 16 vCPUs (AMD EPYC).", "rev-vdW-DF2 search for a saddle and its ends in our DFT code, with the learned potential PET-MAD choosing the steps, 2 runs (91 atoms): 960 to 1,321 s each on 16 vCPUs (Intel Xeon).", "rev-vdW-DF2 relaxation of a slab in our DFT code (84 atoms): 34 s on 16 vCPUs (Intel Xeon).", "rev-vdW-DF2 single point on a slab in our DFT code, with a search for lower electronic states, 3 runs (84 to 91 atoms): 63 to 775 s each on 16 vCPUs (AMD EPYC, Intel Xeon).", "r²SCAN+rVV10 single point on a slab in our DFT code, with a search for lower electronic states, 2 runs (84 to 91 atoms): 99 to 198 s each on 16 vCPUs (AMD EPYC, Intel Xeon).", "optB88-vdW single point on a slab in our DFT code, with a search for lower electronic states, 2 runs (84 to 91 atoms): 56 to 64 s each on 16 vCPUs (AMD EPYC, Intel Xeon).", "RPBE single point on a slab in our DFT code, with a search for lower electronic states, 2 runs (84 to 91 atoms): 29 to 31 s each on 16 vCPUs (AMD EPYC).", "searches for saddles and their ends with a learned potential, and not DFT (91 atoms): 36 s on one shared H100.", "rev-vdW-DF2 force constants of an adsorbate by finite differences in our DFT code, 2 runs (91 atoms): 266 to 592 s each on 16 vCPUs (AMD EPYC, Intel Xeon)."]}